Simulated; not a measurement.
{"formula": "SrNi6Cu6", "space_group": "Immm", "property": "plasma frequency and Fermi velocity", "method": {"name": "r²SCAN", "program": "The DFT code and BoltzTraP2 26.3.1", "known_error": "In our tests on 28 metals, its plasma frequencies missed the measured ones by 13% in the median and were mostly too high, most of all in the magnets Fe and FeSn, at 1.7 and 2.6 times the measured."}, "notes": ["BoltzTraP2 interpolated the bands from 1462 irreducible k-points. The sums over the Fermi surface are at 300 K, without spin–orbit coupling. The plasma frequency is Drude's, unscreened. All electrons are taken to have one mean free path λ, which isn't calculated. Correlations that make electrons heavier are left out."], "structure": {"cell": {"a": 4.705, "b": 8.327, "c": 8.389}, "sites": [["Sr", "2a", 0, 0, 0], ["Ni", "4j", 0.5, 0, 0.2388], ["Ni", "8k", 0.25, 0.25, 0.25], ["Cu", "4g", 0, 0.3564, 0], ["Cu", "4h", 0, 0.269, 0.5], ["Cu", "4i", 0, 0, 0.3535]], "relaxed_in": "r²SCAN", "starting_structure": "a calculated one from the Alexandria database"}, "values": {"plasma_frequency_eV": 3.65, "rms_fermi_velocity_1e5_m_per_s": 3.22, "resistivity_times_mean_free_path_1e-16_ohm_m2": 12.8, "lowest_plasma_frequency_eV": 2.83, "highest_plasma_frequency_eV": 4.1, "resistivity_times_mean_free_path_along_best_axis_1e-16_ohm_m2": 10.2, "resistivity_times_mean_free_path_along_worst_axis_1e-16_ohm_m2": 20.0}, "ground_state": {"method": "r²SCAN", "program": "dft", "energy_above_hull_meV_per_atom": 71, "magnetic_order": "none"}, "notes_on_the_results": {"notes": ["The plasma frequency is 4.10 eV along a, 3.90 along b and 2.83 along c, with a root mean square of 3.65. On their own k-mesh, these sums have 0.62 states per eV and atom at the Fermi level.", "The resistivity times λ is 10.2 × 10⁻¹⁶ Ω m² along a, 11.4 along b and 20.0 along c, with a harmonic mean of 12.8."]}, "run_times": {"this_property": ["r²SCAN single point with band energies, 9 runs (13 atoms, 320 k-points): from 14 s (bands at 89 k-points) to 55 s (bands at 487 k-points) on 16 vCPUs, summing to 5.2 min.", "BoltzTraP2, band interpolation and Boltzmann transport, 4 runs (13 atoms, 12 bands): from 4 s (89 irreducible k-points) to 17 s (1,462 irreducible k-points) on 4 vCPUs (AMD EPYC), summing to 33 s.", "Together these used 86 vCPU-minutes."]}}